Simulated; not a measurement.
{"formula": "Cs3SmP2S8", "space_group": "P2_1/c", "property": "surface energy and band edges", "of": {"face": "(1 0 1)", "termination": "Cs (out of CsS), with half a plane of S at 0.48 Å, S at 1.06 Å, S (out of CsS) at 1.31 Å, S (out of CsS) at 2.03 Å, 2 P (out of CsP2S) at 2.23 Å, CsS (out of CsP2S) at 2.72 Å, Cs (out of CsS) at 2.86 Å, Sm at 3.04 Å, 2 S at 3.23 Å, Cs (out of CsS) at 3.62 Å, 2 S at 4.07 Å, half a plane of S at 4.53 Å, S at 4.69 Å, S (out of CsS) at 4.93 Å and 2 S at 5.33 Å beneath it as cut"}, "method": {"name": "r²SCAN+rVV10 on a slab, with HSE06 for the band edges that are marked so", "program": "our DFT code", "known_error": "In our tests on ten faces, ionisation energies were on average 0.4 eV off in HSE06 and 0.8 in r²SCAN, and up to 1.1 and 1.7 too low (MgO), and seven faces' affinities 0.3 and 0.4 eV off on average, and up to 0.9 and 1.2; the surface energy is untested."}, "notes": ["The band edges are the crystal's own, and leave out the face's states in the gap.", "The cut isn't flat, but goes round some atoms.", "The cut breaks 22.8 Cs–S (3.42 to 4.14 Å) and 0.9 Cs–P (3.76 Å) bonds per nm², for the two new faces together.", "The band edges leave out the 4f levels of Sm, which may really lie in the gap and set the ionisation energy or the affinity.", "The slab is bare and stoichiometric. A learned potential (PET-OMat) chose its cut and starting positions, from which r²SCAN+rVV10 relaxed it, with its middle held. A reconstruction may have been missed.", "The remaining notes are on the crystal's structure and ground state.", "Sm is calculated as trivalent, with its 4f electrons held in the core, so their moment and levels are left out. Its PAW file is pslibrary's, regenerated with an added f projector that was set by agreement with VASP.", "Sm's empty 4f level may really lie below the conduction band, and narrow the gap.", "The gap in r²SCAN+rVV10 is usually too narrow, unless a real 4f level lies inside it."], "structure": {"cell": {"a": 15.267, "b": 6.894, "c": 19.723, "beta": 130.1}, "sites": [["Cs", "4e", 0.055, 0.2455, 0.1047], ["Cs", "4e", 0.1573, 0.2391, 0.3786], ["Cs", "4e", 0.4207, 0.7457, 0.5242], ["Sm", "4e", 0.3508, 0.7329, 0.7278], ["P", "4e", 0.1894, 0.7421, 0.2741], ["P", "4e", 0.3448, 0.2266, 0.1265], ["S", "4e", 0.0875, 0.7469, 0.1389], ["S", "4e", 0.1128, 0.736, 0.327], ["S", "4e", 0.2383, 0.5089, 0.5684], ["S", "4e", 0.2493, 0.0279, 0.5906], ["S", "4e", 0.2897, 0.5126, 0.8138], ["S", "4e", 0.2943, 0.5063, 0.3116], ["S", "4e", 0.4437, 0.2503, 0.5908], ["S", "4e", 0.4557, 0.1675, 0.2601]], "relaxed_in": "r²SCAN+rVV10", "starting_structure": "a calculated one from the Materials Project", "slab": {"atoms": 168, "thickness_A": 21.7, "surface_cell": {"a": 6.89, "b": 31.78, "gamma": 90.0}}}, "values": {"surface_energy_J_per_m2": 0.31, "ionisation_energy_eV": 4.65, "electron_affinity_eV": 2.16, "ionisation_energy_hse06_eV": 5.1, "electron_affinity_hse06_eV": 1.88, "gap_at_face_eV": 2.03, "filled_surface_states_above_valence_top_eV": 0.46, "tensile_surface_stress_averaged_over_directions_N_per_m": 0.0, "outer_atoms_move_out_from_slab_middle_A": {"Cs": -0.22}}, "ground_state": {"method": "r²SCAN+rVV10", "program": "our DFT code", "energy_above_hull_meV_per_atom": 0, "magnetic_order_without_4f_moments": "none"}, "notes_on_the_results": {"notes": ["Another cut of this face gives 0.24 J/m²."]}, "run_times": {"this_property": ["The learned potential PET-OMat, first guess at the structure, which DFT may not use (56 atoms): 19 s on 4 vCPUs (AMD EPYC).", "The learned potential PET-OMat, screening and relaxations of candidate slabs, 4 runs: from 2.0 min (at most 128 atoms, 1 face) to 16 min (at most 128 atoms, 13 faces) on 16 vCPUs, summing to 28 min.", "Our DFT code, r²SCAN+rVV10 relaxation in a fixed cell, 8 runs (cell with vacuum): from 57 s (56 atoms, 6 k-points, 5 steps) to 6.8 min (168 atoms, 3 k-points, 7 steps) on 16 vCPUs (Intel Xeon), summing to 22 min.", "Our DFT code, r²SCAN+rVV10 single point, 15 runs: from 17 s (56 atoms, 12 k-points) to 4.0 min (168 atoms, 3 k-points, cell with vacuum) on 16 vCPUs (Intel Xeon), summing to 18 min.", "Our DFT code, r²SCAN+rVV10 single point with band energies, 6 runs: from 21 s (56 atoms, 9 k-points, bands at 1 k-point) to 13 min (168 atoms, 3 k-points, bands at 11 k-points, cell with vacuum) on 16 vCPUs (Intel Xeon), summing to 30 min.", "Our DFT code, HSE06 single point with band energies (56 atoms, 4 k-points, bands at 1 k-point): 6.2 min on 32 vCPUs (Intel Xeon).", "Our DFT code, HSE06 single point, 4 runs (2 k-points, cell with vacuum): from 47 min (56 atoms) to 99 min (112 atoms) on 32 vCPUs (Intel Xeon), summing to 4.7 h.", "Together these used 179 vCPU-hours.", "These runs were for 4 cuts of its faces together."]}}